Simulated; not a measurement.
{"formula": "Mg2CdTeSe2", "space_group": "Cmc2_1", "property": "piezoelectric response", "method": {"name": "r²SCAN+rVV10, from the Berry phases and stresses of strained cells, the Born charges and the vibrations at Γ, at 0 K, with the response to a field in r²SCAN", "program": "dft", "known_error": "In our tests of r²SCAN on three crystals like wurtzite, d₃₃ was 2 to 20% from the measured one, and a soft crystal's coefficients, or those whose electrons' and atoms' parts largely cancel, can be much further off."}, "notes": ["The coefficients are the independent ones of one domain, in Voigt's notation, with x along a and y in the plane of a and b. e is for a held strain, and d for a free crystal.", "The values leave out spin–orbit coupling.", "The remaining notes are on the crystal's structure and ground state.", "The gap in r²SCAN+rVV10 is typically 20 to 30% too narrow, by our tests.", "With spin–orbit coupling a gap in r²SCAN+rVV10 is usually too narrow, so it needn't be nearer the real one than the gap without."], "values": {"largest_longitudinal_e_C_per_m2": 0.33, "largest_longitudinal_d_pC_per_N": 7.5, "largest_shear_d_pC_per_N": 12.4, "size_of_hydrostatic_d_pC_per_N": 0.1, "largest_longitudinal_g_mV_m_per_N": 97.3, "largest_thickness_coupling_k2_percent": 1.9, "largest_shear_thickness_coupling_k2_percent": 3.4, "largest_clamped_film_e31f_C_per_m2": 0.3, "largest_harvesting_figure_GPa": 1.3, "e_C_per_m2": {"e15": -0.15, "e24": -0.16, "e31": -0.14, "e32": -0.15, "e33": 0.33}, "d_pC_per_N": {"d15": -11.9, "d24": -12.4, "d31": -3.4, "d32": -3.9, "d33": 7.5}, "elastic_constants_GPa": {"C11": 68.4, "C12": 39.7, "C13": 33.7, "C22": 67.6, "C23": 33.3, "C33": 77.3, "C44": 12.9, "C55": 12.8, "C66": 14.5}}, "structure": {"cell": {"a": 13.077, "b": 7.498, "c": 7.064}, "sites": [["Mg", "8b", 0.1778, 0.156, 0], ["Cd", "4a", 0, 0.3163, 0.4743], ["Te", "4a", 0, 0.3206, 0.8734], ["Se", "8b", 0.1733, 0.1613, 0.3641]], "relaxed_in": "r²SCAN+rVV10", "starting_structure": "a calculated one from the Alexandria database"}, "ground_state": {"method": "r²SCAN+rVV10", "program": "dft", "energy_above_hull_meV_per_atom": 57, "magnetic_order": "none"}, "notes_on_the_results": {"notes": ["The longitudinal e is largest in size along c, at +0.33 C/m². Of that, −0.52 comes from the electrons with the atoms held, and +0.85 from the atoms' shifts.", "A plate's most nearly longitudinal thickness vibration has a coupling k² of up to 1.9%, with the plate's normal along c. Along it, the static permittivity with the cell held is 8.3, and the stiffness against stretching is 77 GPa. A shear thickness vibration's k² is up to 3.4%, with the normal along (x, y, z) = (0.00, 0.52, 0.85). Its motion is along (x, y, z) = (0.00, 0.90, −0.43), with an e of 0.21 C/m² in size and a stiffness at zero field of 17.7 GPa. The static permittivity along that normal is 8.1.", "In a film that its substrate holds in the plane, the transverse coefficient e₃₁,f, which is the charge on its faces for a stretch in the plane, is up to 0.30 C/m² in size, with the film's normal along (x, y, z) = (0.00, 0.90, 0.44). With that normal, e₃₁,f is +0.30 C/m² for a stretch along (x, y, z) = (0.00, −0.44, 0.90), against +0.02 for one across that. Of the +0.30, −0.47 comes from the electrons with the atoms held, and +0.77 from the atoms' shifts. The harvesting figure e₃₁,f²/ε is up to 1.3 GPa, with the normal along (x, y, z) = (0.00, 0.90, 0.43), where the film's relative permittivity is 7.8.", "In size, the largest longitudinal d is 7.5 pC/N, along c. The largest voltage coefficient g of a plate with electrodes on its faces, which is d over the free crystal's permittivity, both along its normal, is 97.3 mV m/N, along c. The largest shear coefficient of any cut is 12.4 pC/N in size, with the field along b, and the shear in a plane that contains the field. The hydrostatic coefficient, which is the polarisation that an equal pressure on all sides gives, is 0.1 pC/N in size. For a field along the polar axis, in whichever sense gives the larger result, the least of the three principal strain coefficients is −3.9 pC/N."]}, "run_times": {"this_property": ["r²SCAN+rVV10 finite-difference Γ-point phonons with their ground state (12 atoms, 48 k-points): 6.8 min on 4 vCPUs (Intel Xeon Platinum 8488C).", "r²SCAN DFPT permittivity and Born charges with their ground state (12 atoms, 48 k-points, further k-points of its own for the field's response): 2.1 min on 4 vCPUs (Intel Xeon 6975P-C).", "r²SCAN+rVV10 single point with Berry-phase polarisation, 6 runs (12 atoms, 4×4×4 k-mesh): 69 s to 1.7 min each on 4 vCPUs, summing to 8.4 min.", "r²SCAN+rVV10 single point with Berry-phase polarisation (12 atoms, 4×4×4 k-mesh): 5 s on one H100 GPU.", "Together these used 69 vCPU-minutes and 5 s of an H100."]}}